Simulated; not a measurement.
{"formula": "Mg2SnGeN4", "space_group": "Pmn2_1", "property": "vacancy", "of": {"defect": "Ge vacancy", "charge": 0}, "method": {"name": "r²SCAN supercell, relaxed in a fixed cell", "program": "dft", "known_error": "In 25 pure metals the vacancy's energy was 0.3 eV from the measured one on average and up to 1.1 eV off, and five vacancies other than O's in compounds with a gap were 0.2 to 1.1 eV too low; no alloy or metallic compound was checked, and of magnetic compounds only two oxides, whose O vacancies were 0.3 and 0.9 eV too high."}, "notes": ["It is in a supercell of 64 atoms that repeats every 10.3 Å.", "In the compound the chemical potential of Ge is at most its element's, and wherever it is lower, the vacancy costs less by as much.", "Only the neutral defect was calculated, though in a crystal with a gap a charged one may cost less.", "The values leave out spin–orbit coupling.", "The remaining notes are on the crystal's structure and ground state.", "The gap in r²SCAN is typically 20 to 30% too narrow, by our tests."], "caution": "Some of these results are doubtful; see the notes after them.", "structure": {"cell": {"a": 6.532, "b": 5.856, "c": 5.329}, "sites": [["Mg", "4b", 0.249, 0.1658, 0], ["Sn", "2a", 0, 0.3462, 0.4962], ["Ge", "2a", 0, 0.6665, 0.9935], ["N", "2a", 0, 0.364, 0.1066], ["N", "2a", 0, 0.6693, 0.6445], ["N", "4b", 0.2337, 0.824, 0.1063]], "relaxed_in": "r²SCAN", "starting_structure": "a calculated one from the Alexandria database"}, "values": {"formation_energy_with_its_atom_put_in_its_element_eV": 6.55, "element_as": "Ge (space group Fd-3m)", "change_of_net_moment_muB": 0.0}, "ground_state": {"method": "r²SCAN", "program": "dft", "energy_above_hull_meV_per_atom": 19, "magnetic_order": "none"}, "notes_on_the_results": {"notes": ["With no atom moved, it would take 11.43 eV in a run without spin, and perhaps far less with spin.", "Relaxing moves the nearest atoms: 4 N by 0.01 to 1.30 Å inwards. That counts only the distance from the site, and the whole move is up to 1.98 Å. The distances that shorten by 0.4 Å or more, to under 3.6 Å, are 1 N–N from 3.05 to 1.26 Å, 2 N–N from 3.07 to 1.39 Å, 1 N–Sn from 3.80 to 2.73 Å, 1 Mg–N from 4.52 to 2.76 Å, 1 Mg–N from 3.23 to 2.79 Å, 2 Mg–N from 3.79 to 3.06 Å and 9 more, which may include new bonds.", "The crystal's gap in r²SCAN is 1.95 eV, and the vacancy leaves 2.0 electrons in it, about 0.5 eV above the valence band (from 0.1 to 0.6 eV in this cell), and 2.0 electrons in it, about 1.0 eV above the valence band.", "A learned potential (PET-OMat) gave DFT its first guess. It also pushed the atoms around this vacancy to look for other minima, and the lowest that it reached in that way led DFT to a higher form. Nine further starting structures for DFT had a new bond or two between the vacancy's anions, or one anion moved into the empty site. One of the first kind gave the lowest form. Also relaxed: the same site from a pushed guess, 0.12 eV higher (its largest move is N's 2.56 Å, its shortest new contact is N–N at 1.28 Å and its highest filled level lies about 0.8 eV above the valence band); the same site from a starting structure with bonded anions, 0.42 eV higher (its largest move is N's 2.15 Å, its shortest new contact is N–N at 1.31 Å and its highest filled level lies about 0.7 eV above the valence band); the same site from a starting structure with an anion in the empty site, 0.56 eV higher (its largest move is N's 2.07 Å, its shortest new contact is N–N at 1.48 Å and its highest filled level lies about 1.3 eV above the valence band); the same site from a starting structure with bonded anions, 0.85 eV higher; the same site from a starting structure with an anion in the empty site, 0.90 eV higher; the same site from a starting structure with bonded anions, 0.98 eV higher; the same site from a starting structure with an anion in the empty site, 1.02 eV higher; the same site from the undistorted crystal, 2.32 eV higher; the same site from a starting structure with bonded anions, 2.38 eV higher; the same site from a starting structure with bonded anions, 2.71 eV higher."]}, "run_times": {"this_property": ["The learned potential PET-OMat, relaxations of a supercell with a vacancy (63 atoms, 1 defect position): 37 s on 16 vCPUs (Intel Xeon).", "r²SCAN relaxation in a fixed cell, 16 runs (2×2×2 k-mesh): from 17 s (63 atoms, 6 steps) to 75 s (63 atoms, spin-polarised, 13 steps) on 16 vCPUs (AMD EPYC), summing to 11 min.", "r²SCAN single point, 26 runs (63 atoms): from 18 s (2×2×2 k-mesh, spin-polarised) to 48 s (3×3×3 k-mesh) on 16 vCPUs, summing to 12 min.", "r²SCAN single point (63 atoms, 2×2×2 k-mesh): 25 s on 4 vCPUs (AMD EPYC).", "r²SCAN single point, 2 runs (16 atoms): 6 s (32 k-points) and 19 s (108 k-points) on 4 vCPUs (Intel Xeon 6975P-C).", "Together these used 6.4 vCPU-hours.", "Its runs, timed or not, include those on the perfect crystal, but not any shared ones behind its element's energy."]}}